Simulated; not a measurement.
{"formula": "KUBS4", "space_group": "P2_1/m", "property": "effective masses", "method": {"name": "r²SCAN without spin–orbit coupling or phonons, as the bare bands' conductivity masses, averaged over each edge's carriers at 300 K", "program": "The DFT code and BoltzTraP2 26.3.1"}, "notes": ["A carrier's mass is the harmonic mean over directions.", "The distance to the next band is the least at one k-point, among the states within 0.1 eV of the edge.", "A density-of-states mass is that of one band with both spins which would hold as many carriers.", "The moments are held in their order, which a real crystal may have lost at 300 K. Another order, even of nearly the same energy, can halve or double a heavy mass.", "Values are capped at 50 mₑ. A heavier mass is only rough, and the interpolation's noise can make it far too light.", "In reality an actinide's 5f bands are much changed by spin–orbit coupling and by correlation, which are left out, so the figures for any edge that is made of them are only a rough guide.", "Coordinates of k are in the reciprocal axes of the conventional cell.", "The remaining notes are on the crystal's structure and ground state.", "A partly filled 5f shell has several states in r²SCAN, and a calculation can end in one that is up to 0.1 eV per atom above the lowest, with another gap and another ranking of the magnetic orders.", "The ground state's moments on uranium are the spins alone, without the orbital moments that spin–orbit coupling brings. The real moments on uranium, and their order, may be quite different, or they may vanish.", "r²SCAN puts the filled 5f levels of uranium too high and the empty ones too low, so the real gap may be much wider than r²SCAN's.", "r²SCAN can choose the wrong magnetic order, or give one to a crystal that really has none."], "caution": "Some of these results are doubtful; see the notes after them.", "structure": {"cell": {"a": 6.082, "b": 6.296, "c": 8.668, "beta": 108.2}, "sites": [["K", "2e", 0.2276, 0.25, 0.437], ["U", "2e", 0.2581, 0.25, 0.9454], ["B", "2e", 0.708, 0.25, 0.8244], ["S", "2e", 0.8899, 0.25, 0.0562], ["S", "2e", 0.8931, 0.25, 0.679], ["S", "4f", 0.4936, 0.506, 0.2146]], "relaxed_in": "r²SCAN", "starting_structure": "a calculated one from the Alexandria database"}, "values": {"electron_mass_mₑ": 4.2, "electron_masses_by_direction_mₑ": {"along a": 2.3, "along b": 3.6, "normal to the ab plane": "over 50"}, "electron_density_of_states_mass_mₑ": 3.4, "effective_density_of_conduction_states_at_300_K_per_cm3": 1.6e+20, "conduction_bottom_at": "zone-boundary point k = (0, 0, 0.5)", "distance_to_the_next_conduction_band_of_its_spin_eV": 0.1, "distance_to_the_conduction_bottom_of_the_other_spin_eV": 0.86, "hole_mass_mₑ": 8.3, "hole_masses_by_direction_mₑ": {"along b": 3.1, "at 13° from [101]": 34, "at 8° from [10−1]": "over 50"}, "hole_density_of_states_mass_mₑ": 8.3, "effective_density_of_valence_states_at_300_K_per_cm3": 6e+20, "valence_top_at": "near k = (0.25, 0, −0.33)", "distance_to_the_next_valence_band_of_its_spin_eV": 0.0, "distance_to_the_valence_top_of_the_other_spin_eV": 0.51}, "ground_state": {"method": "r²SCAN", "program": "dft", "energy_above_hull_meV_per_atom": 4, "magnetic_order": "ferromagnetic", "kind_of_order_is_decided_in_this_method": false}, "notes_on_the_results": {"notes": ["Electrons, whose edge lies at the zone-boundary point k = (0, 0, 0.5): 2.32 mₑ along a, 3.58 along b and 410 normal to the ab plane, with a harmonic mean of 4.21. Their density-of-states mass, that of one band with both spins which would hold as many carriers as all their valleys do, is 3.39 mₑ. At the edge's own wavevector, the next band of its spin lies 0.16 eV higher. Among the states within 0.1 eV of the edge, that vertical distance falls to about 0.10 eV. The other spin's edge lies about 0.86 eV higher.", "Holes, whose edge lies at a point near k = (0.25, 0, −0.33): 3.15 mₑ along b, 34.3 at 13° from [101] and 63 at 8° from [10−1], with a harmonic mean of 8.28. Their density-of-states mass, that of one band with both spins which would hold as many carriers as all their valleys do, is 8.33 mₑ. At the edge's own wavevector, the next band of its spin lies 0.06 eV lower. Among the states within 0.1 eV of the edge, that vertical distance falls to zero. The other spin's edge lies about 0.51 eV lower.", "HSE06 puts the conduction bottom at Γ, so the electrons' masses may differ from these.", "HSE06 puts the valence top at Γ, so the holes' masses may differ from these.", "The gap of these bands, 0.66 eV, is well under HSE06's, 2.04, so their edges may be other states than the real ones, or have other shapes.", "A check of the slopes at some points suggests that the interpolation makes the holes about 13% too heavy.", "The remaining notes are on the crystal's structure and ground state.", "The magnetic order is undecided, since the lowest states are too close to rank with confidence."], "on_the_method": {"known_error": "We have no test on magnets or on bands as narrow as its electrons' and holes', whose masses depend strongly on the functional, and whose real carriers often hop as small polarons."}}, "run_times": {"this_property": ["r²SCAN single point with band energies, 6 runs (14 atoms, 120 k-points, spin-polarised): from 18 s (bands at 56 k-points) to 40 s (bands at 320 k-points) on 16 vCPUs, summing to 3.1 min.", "BoltzTraP2, band interpolation and Boltzmann transport (14 atoms, 8 bands, 564 irreducible k-points): 8 s on 4 vCPUs (AMD EPYC).", "Together these used 50 vCPU-minutes."]}}